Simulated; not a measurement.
{"formula": "Sc2ZrTiP4", "space_group": "P2/m", "property": "plasma frequency and Fermi velocity", "method": {"name": "r²SCAN", "program": "The DFT code and BoltzTraP2 26.3.1", "known_error": "In our tests on 28 metals, its plasma frequencies missed the measured ones by 13% in the median and were mostly too high, most of all in the magnets Fe and FeSn, at 1.7 and 2.6 times the measured."}, "notes": ["BoltzTraP2 interpolated the bands from 1061 irreducible k-points. The sums over the Fermi surface are at 300 K, without spin–orbit coupling. The plasma frequency is Drude's, unscreened. All electrons are taken to have one mean free path λ, which isn't calculated. Correlations that make electrons heavier are left out."], "values": {"plasma_frequency_eV": 4.42, "rms_fermi_velocity_1e5_m_per_s": 5.3, "resistivity_times_mean_free_path_1e-16_ohm_m2": 14.3, "lowest_plasma_frequency_eV": 4.2, "highest_plasma_frequency_eV": 4.68, "resistivity_times_mean_free_path_along_best_axis_1e-16_ohm_m2": 13.2, "resistivity_times_mean_free_path_along_worst_axis_1e-16_ohm_m2": 15.5}, "structure": {"cell": {"a": 6.375, "b": 3.687, "c": 6.429, "beta": 109.36}, "sites": [["Sc", "1a", 0, 0, 0], ["Sc", "1e", 0.5, 0.5, 0], ["Zr", "1f", 0, 0.5, 0.5], ["Ti", "1g", 0.5, 0, 0.5], ["P", "2m", 0.2564, 0, 0.7466], ["P", "2n", 0.2605, 0.5, 0.2591]], "relaxed_in": "r²SCAN", "starting_structure": "a calculated one from the Alexandria database"}, "ground_state": {"method": "r²SCAN", "program": "dft", "energy_above_hull_meV_per_atom": 48, "magnetic_order": "none"}, "notes_on_the_results": {"notes": ["The plasma frequency is 4.68 eV at 4° from a, 4.36 along b and 4.20 at 4° from the normal to the ab plane, with a root mean square of 4.42. On their own k-mesh, these sums have 0.47 states per eV and atom at the Fermi level.", "The resistivity times λ is 13.2 × 10⁻¹⁶ Ω m² at 2° from a, 14.5 along b and 15.5 at 2° from the normal to the ab plane, with a harmonic mean of 14.3."]}, "run_times": {"this_property": ["r²SCAN single point with band energies, 5 runs (8 atoms, 324 k-points): from 7 s (bands at 320 k-points) to 13 s (bands at 1,061 k-points) on 16 vCPUs (AMD EPYC), summing to 50 s.", "BoltzTraP2, band interpolation and Boltzmann transport, 3 runs (8 atoms, 8 bands): from 6 s (144 irreducible k-points) to 10 s (1,061 irreducible k-points) on 4 vCPUs (AMD EPYC), summing to 23 s.", "Together these used 15 vCPU-minutes."]}}